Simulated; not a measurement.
{"formula": "Pt3InB", "space_group": "R-3m", "property": "relaxed structure and formation energy", "method": {"name": "r²SCAN", "program": "our DFT code", "known_error": "On alloys and other crystals with few anions or none in our tests, it missed measured formation enthalpies by 0.05 eV per atom and volumes by 1.5% on average. Its competing phases and elements may have used any of our builds. Put on one zero, their energies agreed within 0.13 meV per atom in nine of ten, but about one magnetic run in fifty ended in another state."}, "notes": ["A learned potential took the relaxation's first steps, and DFT finished it. No distortion of lower symmetry was looked for, except any that an order of spins or orbitals brings, so the crystal may be unstable against one.", "The values with spin–orbit coupling rest on a further run, with no atom moved. All the others leave it out. In our tests on six compounds, our DFT code and VASP differed by 0.01 eV per atom on average in the coupling's effect on the formation energy.", "The hull is built from a list of measured and predicted phases of these elements, in the same method. Most of those were relaxed by a learned potential and then loosely by DFT, which in a few left the potential's cell as it was.", "In our tests the cohesive energies of 22 transition metals missed by 0.4 eV per atom on average, and a compound carries its elements' errors in proportion.", "The states at the Fermi level are averaged over about 0.1 eV.", "Our list of phases has no other structure of this formula, so none was compared."], "structure": {"cell": {"a": 5.508, "c": 18.316}, "sites": [["Pt", "18h", 0.1668, 0.8332, 0.4143], ["In", "6c", 0, 0, 0.1192], ["B", "6c", 0, 0, 0.3321]], "relaxed_in": "r²SCAN", "before_relaxation": {"source": "a guess, made by putting other elements into another crystal's structure, and relaxing or resizing it with learned potentials", "space_group": "R-3m", "cell": {"a": 5.575, "c": 17.48}, "sites": [["Pt", "18h", 0.1665, 0.8335, 0.4168], ["In", "6c", 0, 0, 0.1134], ["B", "6c", 0, 0, 0.3321]]}}, "values": {"formation_energy_eV_per_atom": -0.442, "energy_above_hull_meV_per_atom": 0, "cohesive_energy_eV_per_atom": 5.57, "band_gap_eV": 0.0, "states_at_fermi_level_per_eV_per_atom": 0.25, "unenhanced_sommerfeld_coefficient_mJ_per_K2_per_mol_of_atoms": 0.59, "density_g_per_cm3": 14.72, "volume_Å3_per_atom": 16.04, "magnetic_order": "none", "formation_energy_with_spin_orbit_eV_per_atom": -0.406, "band_gap_with_spin_orbit_eV": 0.0, "states_at_fermi_level_with_spin_orbit_per_eV_per_atom": 0.28, "dimensions_of_bonding": 3, "is_polar": false, "nearest_neighbours_Å": {"Pt–B": 2.16, "Pt–In": 2.84}, "neighbours": {"Pt": "2 B at 2.16 and 2.19 Å (94° apart), 5 Pt (2 at 2.75, 2 at 2.76 and 1 at 2.97 Å) and 3 In (2 at 2.84 and 1 at 2.91 Å)", "In": "9 Pt (6 at 2.84 and 3 at 2.91 Å)", "B": "6 Pt (3 at 2.16 and 3 at 2.19 Å) [BPt₆ trigonal prism]"}, "shortest_distances_of_other_pairs_Å": {"In–In": 3.63}, "lowest_mixture_of_other_formulas": [{"formula": "Pt2B", "space_group": "Pnnm", "share_of_atoms": 0.45, "formation_energy_eV_per_atom": -0.285, "structure_is_by_analogy": true}, {"formula": "Pt6In5B", "space_group": "P-62m", "share_of_atoms": 0.4, "formation_energy_eV_per_atom": -0.596, "structure_is_from": "our own calculations"}, {"formula": "Pt6In2B", "space_group": "Fm-3m", "share_of_atoms": 0.15, "formation_energy_eV_per_atom": -0.464, "structure_is_from": "Alexandria"}], "energy_above_that_mixture_meV_per_atom": -6}, "notes_on_the_results": {"notes": ["The formation energy is relative to fcc Pt, tetragonal In and α-rhombohedral B.", "No lower state came from starting with parallel spins.", "Its electrons could fill whole bands, but these overlap the next by at least 1.90 eV."]}, "run_times": {"relaxation_and_ground_state": ["The learned potential PET-MAD, first guess at the structure, which DFT may not use (10 atoms): 15 s on 4 vCPUs (AMD EPYC).", "Our DFT code, r²SCAN single point, 5 runs (10 atoms): from 7 s (200 k-points, light settings) to 17 s (675 k-points) on 4 vCPUs (AMD EPYC), summing to 55 s.", "Our DFT code, r²SCAN relaxation, 2 runs (10 atoms): 7 s (245 k-points, 7 steps) and 11 s (675 k-points, 5 steps) on 16 vCPUs (AMD EPYC).", "Our DFT code, r²SCAN single point with band energies (10 atoms, 320 k-points, bands at 165 k-points): 11 s on 16 vCPUs (AMD EPYC).", "Our DFT code, r²SCAN single point with density of states (10 atoms, 128 k-points, 1,024-point k-mesh for the density of states): 15 s on 4 vCPUs (AMD EPYC).", "Our DFT code, r²SCAN+SOC single point with density of states (10 atoms, 128 k-points, 1,024-point k-mesh for the density of states): 18 s on 16 vCPUs (AMD EPYC).", "Together these used 18 vCPU-minutes."]}}